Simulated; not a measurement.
{"formula": "K2TeO3", "space_group": "P-3", "property": "point defect", "of": {"defect": "O vacancy"}, "method": {"name": "DD-RSH-CAM supercell at one k-point, with the atoms held where r²SCAN left them after a search in PBEsol, and corrected for its size", "program": "VASP 6.6.1, with our DFT code for the band gap and the permittivities, and pydefect 0.10.1 for the correction", "known_error": "Seven anion vacancies' levels were 0.2 eV from measured ones on average."}, "notes": ["Charges from +2 to −2 were calculated, in a supercell of 72 atoms whose images lie 10.9 Å apart. There, at one mean-value k-point, away from Γ, VASP relaxed ten defect structures with PBEsol, and then, with r²SCAN, the best at each charge that the defect held. A relaxation stops, often at its first step in the second functional, once it is predicted to gain under 4 meV more in the first or 8 meV in the second, and that gain is counted. One that runs out of steps may have up to 50 meV left. The size correction (after Kumagai and Oba) uses a static permittivity of 5.6 to 7.1 by axis.", "Only the nearest neighbours are listed, so longer bonds may be left out.", "The remaining notes are on the crystal's structure and ground state.", "The gap in r²SCAN is typically 20 to 30% too narrow, by our tests."], "caution": "Some of these results are doubtful; see the notes after them.", "structure": {"cell": {"a": 6.293, "c": 7.045}, "sites": [["K", "1a", 0, 0, 0], ["K", "1b", 0, 0, 0.5], ["K", "2d", "1/3", "2/3", 0.1211], ["Te", "2d", "1/3", "2/3", 0.6419], ["O", "6g", 0.1058, 0.3792, 0.7635]], "relaxed_in": "r²SCAN", "starting_structure": "a measured one from the Crystallography Open Database"}, "values": {"host_band_gap_eV": 6.8, "stable_charges": [2, 1, 0, -1], "transition_levels": [{"charges": "+2/+1", "above_valence_band_eV": 3.17, "below_conduction_band_eV": 3.63}, {"charges": "+1/0", "above_valence_band_eV": 3.17, "below_conduction_band_eV": 3.62}, {"charges": "0/-1", "above_valence_band_eV": 6.1, "below_conduction_band_eV": 0.7}]}, "ground_state": {"method": "r²SCAN", "program": "our DFT code", "energy_above_hull_meV_per_atom": 0, "magnetic_order": "none"}, "notes_on_the_results": {"notes": ["VASP then ran DD-RSH-CAM on five of the defect's structures and on the perfect cell, with the atoms held. Those are the states that were stable in r²SCAN or might become so, and the hybrid hasn't tested any other charge. The valence-band top is the perfect cell's highest level, moved by r²SCAN's step from its k-point to the true top, and the gap of 6.8 eV is DD-RSH-CAM's by our DFT code. These values leave out spin–orbit coupling, which hardly changes the ground state's gap. DD-RSH-CAM's share of exact exchange falls from 100% at short range to 37% at long range, which is the inverse of the crystal's electronic permittivity, and is half way between at 0.4 Å.", "As the Fermi level rises through the gap, the defect's charge goes from +2 to +1, then 0, then −1. (+2/+1) lies 3.17 eV above the valence-band top and 3.63 eV below the conduction-band bottom. (+1/0) lies 3.17 eV above the valence-band top and 3.62 eV below the conduction-band bottom. (0/−1) lies 6.10 eV above the valence-band top and 0.70 eV below the conduction-band bottom.", "Counting from the valence-band top, the study from r²SCAN's energies, in HSE06's gap of 4.8 eV, has (+2/+1) at 1.71 eV; (+1/0) at 1.98 eV; (0/−1) at 4.42 eV. That puts (+2/+1) 3.04 eV, (+1/0) 2.77 eV and (0/−1) 0.33 eV below HSE06's conduction-band bottom.", "At a charge of +2, one O atom nearby moves 1.5 Å, to lie between two empty sites, and then has 2 Te at 2.01 Å and 2 K at 2.79 to 2.86 Å, while one other O atom moves 0.9 Å away from the site. At a charge of +1, with one unpaired electron and 94% of the atoms' spin on one Te and two O, its nearest Te (at first 1.86 Å away) moves about 0.05 Å outwards. At a charge of 0, its nearest Te (at first 1.86 Å away) moves about 0.1 Å inwards. At a charge of −1, with one unpaired electron and 68% of the atoms' spin on two O and one Te, its nearest Te (at first 1.86 Å away) moves about 0.25 Å inwards.", "At a charge of +2, DD-RSH-CAM leaves a force of 2.1 eV/Å, net of any in the perfect cell, on an atom, so that state might gain up to some tenths of an eV by relaxing.", "The charge +1 is stable by only 0.01 eV, which is within this method's error, so it may not be stable at all. In the study in r²SCAN, the last electron at a charge of −1 is bound hardly more deeply, if at all, than one that traps itself in the perfect crystal, which gains 0.63 eV with its self-interaction avoided. So it may belong or pass to the host, and that charge may not be stable. In our tests on nine oxides of Zn, Cd or main-group metals, DD-RSH-CAM's gap was always wider than the measured one, by 0.7 eV on average. So this gap may be too wide, and levels may lie nearer one edge or both than is given.", "Another form of this crystal is 3 meV per atom lower, so this one may be unstable to a distortion that this supercell can't hold."]}, "run_times": {"this_property": ["Our DFT code, r²SCAN DFPT permittivity and Born charges with their ground state (12 atoms, 4×4×4 k-mesh, further k-points of its own for the field's response): 9 s on 16 vCPUs (AMD EPYC).", "Our DFT code, RPA@r²SCAN dielectric matrix at one q-point with its ground state (12 atoms, 3 k-points, 1,008 empty bands, 150 eV screening cutoff): 19 s on 16 vCPUs (Intel Xeon).", "Our DFT code, DD-RSH-CAM single point (12 atoms, 3×3×3 k-mesh): 51 s on 16 vCPUs (Intel Xeon).", "Our DFT code, DD-RSH-CAM's screened stand-in single point with band energies (12 atoms, 3×3×3 k-mesh, bands at 3 k-points): 97 s on 16 vCPUs (Intel Xeon).", "Our DFT code, r²SCAN single point (12 atoms, 4×4×4 k-mesh): 8 s on 4 vCPUs (AMD EPYC).", "Our DFT code, HSE06 single point with band energies (12 atoms, 3×3×3 k-mesh, bands at 3 k-points): 43 s on 16 vCPUs (AMD EPYC).", "Our DFT code, r²SCAN single point with band energies (12 atoms, 81 k-points, bands at 4 k-points): 9 s on 4 vCPUs (AMD EPYC).", "Our DFT code, r²SCAN DFPT Γ-point phonons, permittivity and Born charges with their ground state (12 atoms, 4×4×4 k-mesh, further k-points of its own for the field's response): 24 s on 16 vCPUs (AMD EPYC).", "pydefect, finite-size charge corrections, 16 runs: 2 to 3 s each on 4 vCPUs, summing to 38 s.", "Its runs, timed or not, include those on the perfect crystal, and the semilocal search for the defect's structures."]}}